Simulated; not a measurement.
{"material": "RhPb on 6H-SiC(0001)", "family": "contacts to silicon carbide", "design": {"semiconductor": "6H-SiC", "face": "(0001)", "contact": "RhPb"}, "name": "RhPb on 6H-SiC(0001)", "semiconductor": "6H-SiC", "semiconductor_face": "(0001)", "contact": "RhPb", "contact_structure": "relaxed from COD 1537877", "contact_space_group": "P6/mmm", "spin": "none, so any magnetic order is left out", "terminating_element": null, "segregated_element": null, "method": "Periodic cells of alternating semiconductor and contact, each with two interfaces and its own orientation of the contact, which takes the strain. The learned potential PET-MAD chose each cell's endings and arrangement. Our DFT code then relaxed all but the semiconductor's middle in r²SCAN (PAW, 480 eV). A barrier joins r²SCAN's Fermi level to the bulk's HSE06 band edges through the electrostatic potential in that middle, with spin–orbit coupling in the valence edge. It is the named face's, and the interface energy is the mean of that face's and the opposite one's. The interface energy is against the bulk semiconductor and the strained contact, whose strain energy is the learned potential's, at the chemical potentials given, which are in the middle of any range that is left free, and against the pure element for any added atoms. That with no reservoir has each cell at the potentials that favour it least, of those that the two crystals allow. A relaxation has settled once its forces are under 0.12 eV/Å and the next step promises under 0.03 eV, or once they are under 0.35 eV/Å and two steps have gained under 0.03 eV.", "check_against_measurements": {"summary": "This method failed its comparison with measurements on such contacts. Against 8 published barriers of cleanly laid or reacted contacts on bare 6H-SiC, it was 0.39 eV off (root mean square), and 0.18 eV too high on average. Seven more, on oxygen-covered 3C-SiC, were 0.71 eV too low. Over all 15, the difference between two contacts was 0.51 eV off, which is worse than the 0.41 eV of predicting none, and had the right sign in only 12 of 23 pairs that differ by 0.2 eV or more. Most compounds, and interface energies, are unchecked. The calculated gaps are 0.11 to 0.14 eV under the measured ones in Hara's thesis (Kyoto University). So these values are this method's, and aren't known to be a real contact's.", "properties": {}}, "notes": ["on this polar face the barrier is rough, as the potential's slope in the semiconductor's middle is followed in a straight line to the face", "every interface is clean and at 0 K; the search lets the outer 3 to 4 Å of each crystal mix, which for a reactive metal can take up most or all of the contact, as that may be only 11 Å thick", "the search is short and can miss the lowest arrangement, and the barriers have no image lowering or band bending", "the k-mesh is shifted to leave out the zone's centre, so states at a band's very edge aren't sampled; a negative barrier means that the Fermi level lies in the band, and its size is rough", "VASP supplied the band edges' small steps from the k-mesh to the true extrema, and the spin–orbit shift", "the search could add or remove outer atoms, so the element that meets the contact needn't be the one that usually ends this face"], "caution": "Some of these results are doubtful; see the notes after them.", "electron_barrier_eV": 1.02, "hole_barrier_eV": 1.89, "hse06_band_gap_eV": 2.91, "interface_energy_J_per_m2": 0.36, "interface_energy_with_no_reservoir_J_per_m2": 0.91, "values_are": "means over the cells", "cells_without_a_result": 0, "barrier_standard_error_eV": 0.46, "barrier_standard_error_is": "from these cells' scatter", "chemical_potentials_against_the_elements_eV": {"Si": -0.36, "C": -0.36, "Rh": -0.15, "Pb": -0.15}, "cells": [{"contact_face": "(10-10)", "contact_strains_percent": [3.5, -6.6], "area_angstrom2": 49.2, "formula": "C54Pb18Rh24Si60", "electron_barrier_eV": 0.56, "hole_barrier_eV": 2.35, "interface_energy_J_per_m2": 0.84, "rough_electron_barrier_at_the_opposite_face_eV": 1.46, "k_mesh": [6, 4, 1], "largest_force_eV_per_angstrom": 0.089, "relaxation_settled": true, "thickest_mixed_layer_angstrom": 1.4, "contact_atoms": 42, "contact_atoms_over_3.6_angstrom_from_the_semiconductors": 27, "structure_from_the_learned_potential": {"lattice_angstrom": [[0.0, 5.329, 0.0], [-9.23, 0.0, 0.0], [-2.728, 2.638, 41.355]], "species": ["Pb", "Pb", "Rh", "Rh", "Pb", "Pb", "Rh", "Rh", "Rh", "Si", "Rh", "Rh", "Si", "Rh", "Si", "Si", "Si", "Si", "C", "C", "C", "C", "C", "C", "Si", "Si", "Si", "Si", "Si", "Si", "C", "C", "C", "C", "C", "C", "Si", "Si", "Si", "Si", "Si", "Si", "C", "C", "C", "C", "C", "C", "Si", "Si", "Si", "Si", "Si", "Si", "C", "C", "C", "C", "C", "C", "Si", "Si", "Si", "Si", "Si", "Si", "C", "C", "C", "C", "C", "C", "Si", "Si", "Si", "Si", "Si", "Si", "C", "C", "C", "C", "C", "C", "Si", "Si", "Si", "Si", "Si", "Si", "C", "C", "C", "C", "C", "C", "Si", "Si", "Si", "Si", "Si", "Si", "C", "C", "C", "C", "C", "C", "Si", "Si", "Si", "Si", "Si", "Si", "C", "C", "C", "C", "C", "C", "Si", "Si", "Si", "Si", "Si", "Si", "Rh", "Rh", "Rh", "Rh", "Pb", "Pb", "Pb", "Pb", "Rh", "Rh", "Pb", "Pb", "Rh", "Rh", "Rh", "Rh", "Pb", "Pb", "Pb", "Pb", "Rh", "Rh", "Pb", "Pb", "Rh", "Rh", "Rh", "Rh", "Pb", "Pb"], "cartesian_positions_angstrom": [[-4.224, 1.392, -16.749], [-8.747, 1.505, -16.668], [-8.833, 4.16, -16.687], [-4.174, 4.035, -16.684], [-6.5, 4.419, -15.266], [-1.957, 4.623, -15.111], [-3.224, 2.089, -14.218], [-8.76, 0.258, -14.012], [-5.9, 1.49, -13.712], [-1.028, 2.061, -13.68], [-8.142, 2.961, -13.668], [-4.401, 4.449, -13.603], [-6.087, 3.445, -12.381], [-1.931, 0.42, -12.384], [-7.626, 1.123, -12.273], [-2.79, 3.441, -12.213], [-4.265, 0.892, -12.212], [-0.315, 4.017, -12.196], [-6.151, 3.554, -10.469], [-7.688, 0.92, -10.432], [-0.02, 3.599, -10.378], [-4.598, 0.892, -10.364], [-3.062, 3.497, -10.34], [-1.558, 0.856, -10.309], [-0.044, 1.787, -9.812], [-7.692, 4.451, -9.807], [-4.603, 4.421, -9.792], [-6.138, 1.786, -9.781], [-3.051, 1.742, -9.701], [-1.553, 4.452, -9.696], [-7.684, 4.45, -7.911], [-9.229, 1.782, -7.897], [-4.618, 4.436, -7.892], [-6.154, 1.785, -7.894], [-3.082, 1.768, -7.825], [-1.542, 4.428, -7.823], [-7.696, 2.67, -7.26], [-6.151, 0.003, -7.257], [-9.228, 0.005, -7.248], [-4.617, 2.666, -7.234], [-3.081, 5.32, -7.218], [-1.536, 2.654, -7.218], [-6.154, 5.332, -5.358], [-7.692, 2.669, -5.359], [-3.083, 5.323, -5.332], [-4.62, 2.666, -5.342], [0.004, 0.002, -5.35], [-1.536, 2.658, -5.331], [-7.691, 4.443, -4.723], [0.004, 1.776, -4.718], [-4.619, 4.44, -4.716], [-6.157, 1.778, -4.722], [-1.536, 4.439, -4.719], [-3.079, 1.774, -4.716], [-7.692, 4.441, -2.831], [0.0, 1.776, -2.831], [-4.615, 4.441, -2.831], [-6.153, 1.776, -2.831], [-1.538, 4.441, -2.831], [-3.077, 1.776, -2.831], [0.0, 3.553, -2.204], [-1.538, 0.888, -2.204], [-6.153, 3.553, -2.204], [-7.692, 0.888, -2.204], [-3.077, 3.553, -2.204], [-4.615, 0.888, -2.204], [0.0, 3.553, -0.317], [-1.538, 0.888, -0.317], [-6.153, 3.553, -0.317], [-7.692, 0.888, -0.317], [-3.077, 3.553, -0.317], [-4.615, 0.888, -0.317], [-6.153, 5.329, 0.314], [-7.692, 2.664, 0.314], [-3.077, 5.329, 0.314], [-4.615, 2.664, 0.314], [0.0, 0.0, 0.314], [-1.538, 2.664, 0.314], [-6.153, 5.329, 2.206], [-7.692, 2.664, 2.206], [-3.077, 5.329, 2.206], [-4.615, 2.664, 2.206], [0.0, 0.0, 2.206], [-1.538, 2.664, 2.206], [0.0, 3.553, 2.831], [-1.538, 0.888, 2.831], [-6.153, 3.553, 2.831], [-7.692, 0.888, 2.831], [-3.077, 3.553, 2.831], [-4.615, 0.888, 2.831], [0.0, 3.553, 4.725], [-1.539, 0.89, 4.724], [-6.154, 3.552, 4.726], [-7.691, 0.89, 4.725], [-3.076, 3.552, 4.726], [-4.615, 0.887, 4.725], [-7.692, 4.443, 5.343], [0.0, 1.776, 5.342], [-4.615, 4.439, 5.344], [-6.151, 1.776, 5.345], [-1.538, 4.443, 5.342], [-3.078, 1.776, 5.345], [-9.23, 1.778, 7.242], [-1.538, 4.446, 7.243], [-4.615, 4.438, 7.244], [-7.693, 4.446, 7.243], [-3.08, 1.778, 7.248], [-6.151, 1.776, 7.247], [-1.539, 2.669, 7.848], [-7.691, 2.669, 7.848], [-3.08, 5.327, 7.86], [-6.15, 5.326, 7.861], [-9.23, 5.333, 7.871], [-4.616, 2.668, 7.877], [-7.699, 2.672, 9.739], [-1.534, 2.672, 9.74], [-3.085, 5.322, 9.753], [-6.149, 5.323, 9.754], [-9.232, 0.011, 9.809], [-4.616, 2.664, 9.816], [-3.07, 1.77, 10.378], [-6.162, 1.772, 10.379], [-9.231, 1.799, 10.387], [-7.699, 4.445, 10.401], [-1.534, 4.446, 10.403], [-4.616, 4.434, 10.452], [-7.61, 2.66, 12.047], [-1.623, 2.658, 12.048], [-6.224, 0.002, 12.059], [-3.005, 5.325, 12.062], [-4.606, 2.137, 13.055], [-9.224, 0.528, 13.067], [-2.332, 4.048, 14.544], [-6.884, 4.043, 14.542], [-6.917, 1.379, 14.553], [-2.299, 1.384, 14.558], [-9.222, 1.452, 16.179], [-4.608, 1.336, 16.196], [-2.321, 2.737, 17.059], [-6.894, 2.727, 17.054], [-2.281, 0.072, 17.079], [-6.934, 0.061, 17.076], [-9.224, 4.083, 17.953], [-4.609, 4.03, 17.969], [-2.314, 1.395, 19.586], [-6.9, 1.368, 19.576], [-2.308, 4.068, 19.603], [-6.915, 4.023, 19.596], [-9.228, 4.019, 21.221], [-4.611, 4.02, 21.252], [-2.3, 0.018, 22.168], [-6.918, 0.047, 22.088], [-2.314, 2.682, 22.087], [-6.917, 2.703, 22.138], [-9.227, 1.354, 22.944], [-4.611, 1.342, 23.024]]}, "structure_relaxed_in_r2scan": {"lattice_angstrom": [[0.0, 5.329, 0.0], [-9.23, 0.0, 0.0], [-2.786, 2.578, 41.363]], "species": ["Pb", "Pb", "Rh", "Rh", "Pb", "Pb", "Rh", "Rh", "Rh", "Si", "Rh", "Rh", "Si", "Rh", "Si", "Si", "Si", "Si", "C", "C", "C", "C", "C", "C", "Si", "Si", "Si", "Si", "Si", "Si", "C", "C", "C", "C", "C", "C", "Si", "Si", "Si", "Si", "Si", "Si", "C", "C", "C", "C", "C", "C", "Si", "Si", "Si", "Si", "Si", "Si", "C", "C", "C", "C", "C", "C", "Si", "Si", "Si", "Si", "Si", "Si", "C", "C", "C", "C", "C", "C", "Si", "Si", "Si", "Si", "Si", "Si", "C", "C", "C", "C", "C", "C", "Si", "Si", "Si", "Si", "Si", "Si", "C", "C", "C", "C", "C", "C", "Si", "Si", "Si", "Si", "Si", "Si", "C", "C", "C", "C", "C", "C", "Si", "Si", "Si", "Si", "Si", "Si", "C", "C", "C", "C", "C", "C", "Si", "Si", "Si", "Si", "Si", "Si", "Rh", "Rh", "Rh", "Rh", "Pb", "Pb", "Pb", "Pb", "Rh", "Rh", "Pb", "Pb", "Rh", "Rh", "Rh", "Rh", "Pb", "Pb", "Pb", "Pb", "Rh", "Rh", "Pb", "Pb", "Rh", "Rh", "Rh", "Rh", "Pb", "Pb"], "cartesian_positions_angstrom": [[-4.124, 1.477, -16.832], [-8.73, 1.54, -16.717], [-8.861, 4.202, -16.71], [-4.169, 4.114, -16.674], [-6.509, 4.5, -15.286], [-1.935, 4.561, -15.173], [-3.236, 2.082, -14.235], [-8.792, 0.212, -13.992], [-5.91, 1.446, -13.665], [-1.017, 2.06, -13.728], [-8.121, 2.934, -13.701], [-4.386, 4.449, -13.611], [-6.053, 3.42, -12.386], [-1.945, 0.504, -12.368], [-7.661, 1.106, -12.27], [-2.775, 3.428, -12.215], [-4.274, 0.873, -12.174], [-0.328, 3.995, -12.205], [-6.147, 3.55, -10.474], [-7.695, 0.917, -10.429], [-0.026, 3.59, -10.381], [-4.604, 0.887, -10.337], [-3.058, 3.49, -10.337], [-1.564, 0.849, -10.295], [-0.043, 1.785, -9.805], [-7.695, 4.444, -9.817], [-4.601, 4.416, -9.789], [-6.145, 1.785, -9.782], [-3.06, 1.741, -9.694], [-1.55, 4.441, -9.691], [-7.684, 4.449, -7.912], [-9.229, 1.783, -7.891], [-4.616, 4.432, -7.886], [-6.157, 1.785, -7.89], [-3.082, 1.769, -7.817], [-1.542, 4.426, -7.819], [-7.695, 2.672, -7.26], [-6.152, 0.002, -7.262], [-9.226, 0.004, -7.252], [-4.619, 2.664, -7.233], [-3.081, 5.319, -7.22], [-1.537, 2.653, -7.218], [-6.154, 5.332, -5.358], [-7.693, 2.669, -5.356], [-3.082, 5.322, -5.331], [-4.621, 2.666, -5.339], [0.006, 0.002, -5.35], [-1.535, 2.656, -5.329], [-7.69, 4.443, -4.727], [0.004, 1.776, -4.721], [-4.62, 4.44, -4.719], [-6.157, 1.778, -4.726], [-1.536, 4.438, -4.722], [-3.08, 1.773, -4.719], [-7.692, 4.441, -2.831], [0.0, 1.776, -2.831], [-4.615, 4.441, -2.831], [-6.153, 1.776, -2.831], [-1.538, 4.441, -2.831], [-3.077, 1.776, -2.831], [0.0, 3.553, -2.204], [-1.538, 0.888, -2.204], [-6.153, 3.553, -2.204], [-7.692, 0.888, -2.204], [-3.077, 3.553, -2.204], [-4.615, 0.888, -2.204], [0.0, 3.553, -0.317], [-1.538, 0.888, -0.317], [-6.153, 3.553, -0.317], [-7.692, 0.888, -0.317], [-3.077, 3.553, -0.317], [-4.615, 0.888, -0.317], [-6.153, 5.329, 0.314], [-7.692, 2.664, 0.314], [-3.077, 5.329, 0.314], [-4.615, 2.664, 0.314], [0.0, 0.0, 0.314], [-1.538, 2.664, 0.314], [-6.153, 5.329, 2.206], [-7.692, 2.664, 2.206], [-3.077, 5.329, 2.206], [-4.615, 2.664, 2.206], [0.0, 0.0, 2.206], [-1.538, 2.664, 2.206], [0.0, 3.553, 2.831], [-1.538, 0.888, 2.831], [-6.153, 3.553, 2.831], [-7.692, 0.888, 2.831], [-3.077, 3.553, 2.831], [-4.615, 0.888, 2.831], [0.0, 3.554, 4.725], [-1.539, 0.889, 4.725], [-6.153, 3.552, 4.726], [-7.691, 0.889, 4.725], [-3.076, 3.552, 4.726], [-4.615, 0.888, 4.726], [-7.691, 4.443, 5.346], [0.0, 1.777, 5.345], [-4.615, 4.44, 5.347], [-6.152, 1.776, 5.349], [-1.538, 4.443, 5.346], [-3.077, 1.776, 5.349], [-9.229, 1.779, 7.242], [-1.539, 4.444, 7.242], [-4.614, 4.44, 7.243], [-7.69, 4.444, 7.243], [-3.076, 1.776, 7.248], [-6.153, 1.775, 7.248], [-1.536, 2.67, 7.859], [-7.692, 2.67, 7.86], [-3.079, 5.325, 7.868], [-6.149, 5.325, 7.869], [-9.229, 5.332, 7.876], [-4.614, 2.667, 7.88], [-7.697, 2.678, 9.737], [-1.531, 2.678, 9.736], [-3.08, 5.322, 9.748], [-6.148, 5.321, 9.748], [-9.229, 0.012, 9.79], [-4.614, 2.661, 9.795], [-3.07, 1.773, 10.373], [-6.158, 1.773, 10.373], [-9.229, 1.792, 10.389], [-7.701, 4.45, 10.404], [-1.528, 4.45, 10.404], [-4.614, 4.423, 10.447], [-7.637, 2.637, 12.004], [-1.59, 2.636, 12.002], [-6.193, 0.005, 12.011], [-3.034, 5.331, 12.013], [-4.611, 2.175, 13.066], [-9.228, 0.454, 13.074], [-2.335, 4.048, 14.579], [-6.895, 4.034, 14.573], [-6.917, 1.364, 14.521], [-2.298, 1.387, 14.518], [-9.224, 1.422, 16.2], [-4.609, 1.354, 16.227], [-2.331, 2.716, 17.053], [-6.889, 2.729, 17.021], [-2.272, 0.065, 17.048], [-6.942, 0.074, 17.082], [-9.228, 4.062, 17.923], [-4.609, 4.042, 17.94], [-2.301, 1.4, 19.569], [-6.918, 1.356, 19.554], [-2.311, 4.086, 19.586], [-6.922, 3.993, 19.59], [-9.226, 4.031, 21.226], [-4.606, 4.032, 21.245], [-2.281, -0.007, 22.178], [-6.913, 0.1, 22.036], [-2.308, 2.652, 22.033], [-6.919, 2.733, 22.152], [-9.238, 1.369, 22.913], [-4.616, 1.363, 22.947]]}}, {"contact_face": "(0001)", "contact_strains_percent": [-6.6, -6.6], "area_angstrom2": 24.6, "formula": "C24Pb9Rh12Si28", "electron_barrier_eV": 1.48, "hole_barrier_eV": 1.43, "interface_energy_J_per_m2": -0.12, "rough_electron_barrier_at_the_opposite_face_eV": 0.84, "k_mesh": [6, 6, 1], "largest_force_eV_per_angstrom": 0.073, "relaxation_settled": true, "thickest_mixed_layer_angstrom": 0.1, "contact_atoms": 21, "contact_atoms_over_3.6_angstrom_from_the_semiconductors": 15, "structure_from_the_learned_potential": {"lattice_angstrom": [[0.0, 5.329, 0.0], [-4.615, -2.664, 0.0], [-1.528, 0.917, 39.542]], "species": ["Pb", "Pb", "Rh", "Rh", "Rh", "Si", "Si", "Si", "C", "C", "C", "Si", "Si", "Si", "C", "C", "C", "Si", "Si", "Si", "C", "C", "C", "Si", "Si", "Si", "C", "C", "C", "Si", "Si", "Si", "C", "C", "C", "Si", "Si", "Si", "C", "C", "C", "Si", "Si", "Si", "C", "C", "C", "Si", "Si", "Si", "C", "C", "C", "Si", "Si", "Si", "Rh", "Rh", "Rh", "Si", "Pb", "Pb", "Pb", "Rh", "Rh", "Rh", "Pb", "Pb", "Pb", "Rh", "Rh", "Rh", "Pb"], "cartesian_positions_angstrom": [[-3.068, 1.77, -13.518], [-1.529, 4.434, -13.521], [-1.563, 2.676, -11.175], [-3.051, 0.012, -11.175], [-4.615, 2.633, -11.174], [-4.613, -0.892, -9.766], [-3.076, 1.773, -9.733], [-1.538, 4.437, -9.733], [-4.616, -0.889, -7.882], [-1.539, -0.89, -7.867], [-3.077, 1.775, -7.867], [-3.081, -0.003, -7.231], [-4.616, -2.662, -7.231], [-1.536, 2.661, -7.231], [-3.079, -0.001, -5.348], [-0.001, 0.0, -5.348], [-1.539, 2.664, -5.348], [-0.001, 1.776, -4.71], [-1.539, 4.441, -4.711], [-3.077, 1.776, -4.711], [0.0, 1.776, -2.831], [-1.538, 4.441, -2.831], [-3.077, 1.776, -2.831], [-1.538, 0.888, -2.204], [-3.077, -1.776, -2.204], [0.0, 3.553, -2.204], [-1.538, 0.888, -0.317], [-3.077, -1.776, -0.317], [0.0, 3.553, -0.317], [-3.077, 0.0, 0.314], [0.0, 0.0, 0.314], [-1.538, 2.664, 0.314], [-3.077, 0.0, 2.206], [0.0, 0.0, 2.206], [-1.538, 2.664, 2.206], [-1.538, 0.888, 2.831], [-3.077, -1.776, 2.831], [0.0, 3.553, 2.831], [-1.54, 0.89, 4.718], [-3.075, -1.774, 4.718], [0.001, 3.551, 4.718], [-0.0, 1.773, 5.35], [-1.535, 4.443, 5.348], [-3.08, 1.779, 5.349], [-1.533, 4.447, 7.236], [-3.083, 1.781, 7.237], [-4.615, -0.893, 7.238], [-1.539, 2.667, 7.856], [-3.076, 0.002, 7.86], [-4.616, 2.666, 7.894], [-1.539, 2.666, 9.737], [-3.076, 0.002, 9.744], [-4.616, 2.667, 9.827], [-0.008, 1.813, 10.424], [-3.044, 1.769, 10.427], [-1.562, 4.419, 10.426], [-4.554, -0.342, 12.686], [-2.653, 1.483, 12.698], [-2.027, -1.075, 12.693], [-4.617, -2.643, 12.819], [-1.522, 2.696, 14.953], [-3.053, 0.027, 16.531], [-4.592, 2.692, 16.618], [-3.822, 1.354, 19.004], [-1.52, 0.026, 19.012], [-3.821, -1.303, 19.009], [-1.516, 2.689, 18.785], [-3.056, 0.022, 21.333], [-4.592, 2.687, 21.322], [-3.832, 1.354, 23.653], [-1.517, 0.029, 23.653], [-3.821, -1.312, 23.66], [-1.519, 2.686, 23.746]]}, "structure_relaxed_in_r2scan": {"lattice_angstrom": [[0.0, 5.329, 0.0], [-4.615, -2.664, 0.0], [-1.513, 0.913, 39.546]], "species": ["Pb", "Pb", "Rh", "Rh", "Rh", "Si", "Si", "Si", "C", "C", "C", "Si", "Si", "Si", "C", "C", "C", "Si", "Si", "Si", "C", "C", "C", "Si", "Si", "Si", "C", "C", "C", "Si", "Si", "Si", "C", "C", "C", "Si", "Si", "Si", "C", "C", "C", "Si", "Si", "Si", "C", "C", "C", "Si", "Si", "Si", "C", "C", "C", "Si", "Si", "Si", "Rh", "Rh", "Rh", "Si", "Pb", "Pb", "Pb", "Rh", "Rh", "Rh", "Pb", "Pb", "Pb", "Rh", "Rh", "Rh", "Pb"], "cartesian_positions_angstrom": [[-3.083, 1.779, -13.486], [-1.541, 4.442, -13.494], [-1.555, 2.674, -11.181], [-3.056, 0.008, -11.183], [-4.61, 2.647, -11.181], [-4.612, -0.887, -9.766], [-3.076, 1.774, -9.738], [-1.535, 4.442, -9.738], [-4.613, -0.889, -7.874], [-1.536, -0.89, -7.862], [-3.075, 1.775, -7.862], [-3.077, -0.003, -7.24], [-4.613, -2.662, -7.24], [-1.534, 2.662, -7.24], [-3.077, -0.0, -5.346], [0.0, 0.001, -5.346], [-1.537, 2.664, -5.346], [0.001, 1.776, -4.717], [-1.538, 4.441, -4.718], [-3.076, 1.776, -4.718], [0.0, 1.776, -2.831], [-1.538, 4.441, -2.831], [-3.077, 1.776, -2.831], [-1.538, 0.888, -2.204], [-3.077, -1.776, -2.204], [0.0, 3.553, -2.204], [-1.538, 0.888, -0.317], [-3.077, -1.776, -0.317], [0.0, 3.553, -0.317], [-3.077, 0.0, 0.314], [0.0, 0.0, 0.314], [-1.538, 2.664, 0.314], [-3.077, 0.0, 2.206], [0.0, 0.0, 2.206], [-1.538, 2.664, 2.206], [-1.538, 0.888, 2.831], [-3.077, -1.776, 2.831], [0.0, 3.553, 2.831], [-1.539, 0.89, 4.714], [-3.075, -1.773, 4.715], [0.001, 3.553, 4.714], [0.0, 1.775, 5.346], [-1.534, 4.444, 5.347], [-3.079, 1.781, 5.346], [-1.532, 4.446, 7.23], [-3.079, 1.784, 7.229], [-4.615, -0.89, 7.23], [-1.537, 2.668, 7.859], [-3.076, 0.005, 7.85], [-4.613, 2.668, 7.888], [-1.536, 2.67, 9.742], [-3.074, 0.006, 9.726], [-4.612, 2.67, 9.81], [0.003, 1.812, 10.414], [-3.049, 1.766, 10.417], [-1.562, 4.433, 10.412], [-4.548, -0.37, 12.692], [-2.657, 1.483, 12.697], [-2.006, -1.091, 12.689], [-4.615, -2.658, 12.788], [-1.524, 2.692, 14.982], [-3.065, 0.024, 16.499], [-4.595, 2.702, 16.643], [-3.827, 1.351, 19.015], [-1.534, 0.032, 19.005], [-3.825, -1.298, 19.068], [-1.522, 2.694, 18.808], [-3.061, 0.031, 21.361], [-4.603, 2.685, 21.333], [-3.838, 1.353, 23.678], [-1.52, 0.03, 23.651], [-3.827, -1.316, 23.666], [-1.525, 2.688, 23.761]]}}], "notes_on_the_results": {"notes": ["a negative interface energy may mean that the two crystals gain by reacting, or may come from where a free chemical potential was put in its range. The barrier is that of the arrangements found, and another search could give a different one", "the search could add or remove atoms at the chemical potentials given, as if from a reservoir, and the interface energy includes what that gained; had the two crystals been their only source, with pure elements left over, the same cells would give 0.91 J/m², or less if those elements reacted in turn"]}, "run_times": ["structure search with the learned potential PET-MAD, 2 runs (73 to 156 atoms): 329 to 591 s each on 16 vCPUs (AMD EPYC, Intel Xeon).", "r²SCAN relaxation in our DFT code, 2 runs (73 to 156 atoms): 196 to 258 s each on 16 vCPUs (Intel Xeon).", "r²SCAN single point in our DFT code (156 atoms): 955 s on 16 vCPUs (Intel Xeon).", "r²SCAN single point in our DFT code (73 atoms): 82 s on 16 vCPUs (Intel Xeon)."]}